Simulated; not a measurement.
{"formula": "K3InF6", "space_group": "Pn-3", "property": "electric field gradients and quadrupole couplings", "method": {"name": "r²SCAN", "program": "dft", "known_error": "In our tests on 74 crystals, 83 quadrupole couplings of various elements lay typically 10% from the measured ones, and within 25% four times in five, though small ones can be far off."}, "notes": ["The gradients are for atoms at rest. Vzz is the tensor's principal value of largest size. A coupling is the size of eQVzz/h, for the isotope's tabulated quadrupole moment Q (Stone, IAEA, INDC(NDS)-0833, 2021). A site's number counts its element's sites in the structure's order.", "Spin–orbit coupling is left out, which can move the gradients at and beside In. In our tests it moved some heavy elements' by next to nothing, and Bi's in Bi₂Se₃ by over half.", "The remaining notes are on the crystal's structure and ground state.", "The gap of a halide in r²SCAN is typically 25 to 35% too narrow, by our tests."], "values": {"sites": {"K1": {"Vzz_1e21_V_per_m2": 0.0}, "K2": {"Vzz_1e21_V_per_m2": -0.24, "asymmetry": 0.0, "isotope": "39K", "quadrupole_coupling_size_MHz": 0.343, "highest_NQR_line_MHz": 0.172}, "K3": {"Vzz_1e21_V_per_m2": 3.91, "asymmetry": 0.07, "isotope": "39K", "quadrupole_coupling_size_MHz": 5.69, "highest_NQR_line_MHz": 2.85}, "In": {"Vzz_1e21_V_per_m2": -0.58, "asymmetry": 0.0, "Vzz_axis": "along ⟨111⟩", "isotope": "115In", "quadrupole_coupling_size_MHz": 10.8, "highest_NQR_line_MHz": 1.8}, "F": {"Vzz_1e21_V_per_m2": 6.46, "asymmetry": 0.15}}}, "structure": {"origin_choice": 2, "cell": {"a": 8.966}, "sites": [["K", "2a", 0.25, 0.25, 0.25], ["K", "4b", 0, 0, 0], ["K", "6d", 0.25, 0.75, 0.75], ["In", "4c", 0.5, 0.5, 0.5], ["F", "24h", 0.0389, 0.5499, 0.7769]], "relaxed_in": "r²SCAN", "starting_structure": "a calculated one from the Materials Project"}, "ground_state": {"method": "r²SCAN", "program": "dft", "energy_above_hull_meV_per_atom": 19, "magnetic_order": "none"}, "notes_on_the_results": {"notes": ["Among the atoms of In, Vzz lies along 4 different directions.", "By Löwdin's projections, In's p orbital along the axis of Vzz holds 0.35 electrons, and the two across it 0.34 each on average. These counts move charge from anions to cations, so they compare only between sites with like neighbours, and to about 0.03 electron. In our tests an imbalance of under 0.2 electron followed the gradient poorly.", "The remaining notes are on the crystal's structure and ground state.", "The crystal's relaxation began in space group Fd-3 with 80 atoms in the primitive cell, and ended within 0.03 Å of the higher symmetry of space group Pn-3.", "The crystal lies 19 meV per atom above another structure of this formula, one from OQMD in space group P2_1/c."]}, "run_times": {"this_property": ["r²SCAN single point with electric field gradients (40 atoms, 54 k-points): 11 s on 16 vCPUs (Intel Xeon).", "r²SCAN single point (40 atoms, 54 k-points): 20 s on 16 vCPUs (Intel Xeon).", "Together these used 8.3 vCPU-minutes."]}}